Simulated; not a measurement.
{"formula": "SrNbO2N", "space_group": "Ima2", "property": "Seebeck coefficient against doping and temperature", "of": {"carriers": "holes"}, "method": {"name": "Boltzmann equation at a constant relaxation time, on HSE06's bands with spin–orbit coupling, as our own script fitted them to its levels and r²SCAN's", "program": "The DFT code and BoltzTraP2 26.3.1", "known_error": "In our tests on 16 doped crystals with gaps under 1 eV in r²SCAN, it missed 66 measured coefficients by 20 μV/K in the median, and nine in ten by under 70."}, "notes": ["BoltzTraP2 interpolated the bands from 577 k-points that symmetry leaves distinct, and misses further points near the edges by about 1 meV.", "Each mass is that of one parabolic band with as many holes and the same conductivity or Seebeck coefficient.", "While one sign of carrier conducts, the coefficient depends on how the relaxation time changes with energy, and not on its length. The second set of values has scattering in proportion to the density of states, which in doped crystals missed measurements by more, nearly always falling short, and sometimes had the wrong sign.", "The highest power factor is sought among the dopings of 10¹⁷ to 10²¹ per cm³ that give the coefficient the carriers' own sign, and leave the Fermi level within 0.5 eV of the gap.", "Doping only moves the Fermi level in the static crystal's bands, which is crude at 10²¹ per cm³. Phonon drag and polarons are left out, and whether the crystal can be so doped or so heated isn't calculated."], "caution": "Some of these results are doubtful; see the notes after them.", "structure": {"cell": {"a": 5.705, "b": 5.731, "c": 8.059}, "sites": [["Sr", "4b", 0.25, 0.2464, 0], ["Nb", "4b", 0.25, 0.7353, 0.2469], ["O", "4a", 0, 0, 0.1993], ["O", "4b", 0.25, 0.6947, 0.9823], ["N", "4a", 0, 0, 0.7576]], "relaxed_in": "r²SCAN", "starting_structure": "a calculated one from the Open Quantum Materials Database"}, "values": {"net_doping_per_cm3": [1e+18, 1e+19, 1e+20, 1e+21], "seebeck_coefficient_microvolt_per_K": {"300 K": [572, 374, 182, 39], "600 K": [645, 447, 251, 77], "900 K": [685, 489, 292, 108]}, "seebeck_coefficient_with_scattering_by_density_of_states_microvolt_per_K": {"300 K": [536, 340, 153, 28], "600 K": [616, 418, 224, 55], "900 K": [653, 461, 264, 83]}, "seebeck_coefficient_by_axis_microvolt_per_K": {"a": {"300 K": [570, 372, 181, 40], "600 K": [645, 447, 251, 79], "900 K": [686, 490, 293, 111]}, "b": {"300 K": [586, 388, 195, 36], "600 K": [653, 454, 256, 66], "900 K": [678, 485, 286, 87]}, "c": {"300 K": [537, 339, 145, 10], "600 K": [597, 399, 202, 40], "900 K": [632, 438, 241, 69]}}, "conductivity_over_relaxation_time_1e18_per_ohm_m_s": {"300 K": [0.052, 0.52, 5.1, 42], "600 K": [0.048, 0.48, 4.7, 41], "900 K": [0.045, 0.44, 4.4, 39]}, "conductivity_over_relaxation_time_by_axis_1e18_per_ohm_m_s": {"a": {"300 K": [0.14, 1.4, 13, 110], "600 K": [0.12, 1.2, 12, 100], "900 K": [0.12, 1.2, 11, 100]}, "b": {"300 K": [0.018, 0.18, 1.9, 18], "600 K": [0.019, 0.19, 1.9, 16], "900 K": [0.017, 0.17, 1.7, 15]}, "c": {"300 K": [0.0016, 0.015, 0.13, 0.44], "600 K": [0.001, 0.01, 0.092, 0.43], "900 K": [0.00075, 0.0074, 0.069, 0.4]}}, "undoped_seebeck_coefficient_microvolt_per_K": {"900 K": -200}, "undoped_seebeck_coefficient_with_scattering_by_density_of_states_microvolt_per_K": {"900 K": -553}, "undoped_seebeck_coefficient_by_axis_microvolt_per_K": {"a": {"900 K": -61}, "b": {"900 K": -563}, "c": {"900 K": -691}}, "undoped_conductivity_over_relaxation_time_1e18_per_ohm_m_s": {"900 K": 0.0031}, "undoped_conductivity_over_relaxation_time_by_axis_1e18_per_ohm_m_s": {"a": {"900 K": 0.0067}, "b": {"900 K": 0.0024}, "c": {"900 K": 0.00011}}, "undoped_carriers_of_each_sign_per_cm3": {"900 K": 2.6e+16}, "fermi_level_below_the_valence_band_top_eV": {"300 K": [-0.11, -0.05, 0.02, 0.2], "600 K": [-0.27, -0.15, -0.02, 0.19], "900 K": [-0.45, -0.27, -0.09, 0.17]}, "conductivity_mass_in_electron_masses": {"300 K": [0.54, 0.54, 0.55, 0.67], "600 K": [0.59, 0.59, 0.6, 0.69], "900 K": [0.63, 0.64, 0.64, 0.73]}, "seebeck_mass_in_electron_masses": {"300 K": [1.8, 1.8, 1.8, 1.3], "600 K": [1.6, 1.6, 1.6, 1.3], "900 K": [1.5, 1.5, 1.5, 1.3]}, "highest_power_factor_over_relaxation_time_1e10_W_per_m_K2_s": {"300 K": 17, "600 K": 36, "900 K": 52}, "doping_at_that_power_factor_per_cm3": {"300 K": 1e+20, "600 K": 3e+20, "900 K": 4e+20}, "seebeck_coefficient_at_that_power_factor_microvolt_per_K": {"300 K": 156, "600 K": 166, "900 K": 171}, "gap_of_these_bands_eV": 1.37}, "ground_state": {"method": "r²SCAN", "program": "dft", "energy_above_hull_meV_per_atom": 10, "magnetic_order": "none"}, "notes_on_the_results": {"notes": ["The bands are r²SCAN's, corrected by a fit to HSE06's own levels at 58 k-points. Near the edges the fit misses a point that is left out of it by about 2 meV, on average.", "The bands have a gap of 1.37 eV, against a gap of 0.86 eV in r²SCAN with spin–orbit coupling.", "Within 0.3 eV of their top, the valence bands have maxima at Γ (one valley).", "The undoped values hang on the gap, and the coefficient above all on the assumption that electrons and holes have the same relaxation time. At 900 K they hold only for a perfect crystal, since a real one's defects can outnumber so few carriers. At 300 and 600 K the gap is too wide for the sums to give them.", "The values without an axis are for grains of all orientations side by side. It can conduct under 5% as well along c as it does at best, so the coefficient there is of little use, and a few carriers of the other sign can set it.", "The remaining notes are on the crystal's structure and ground state.", "The crystal's relaxation began in space group C2 with 10 atoms in the primitive cell, and ended within 0.03 Å of the higher symmetry of space group Ima2.", "The crystal lies 10 meV per atom above another structure of this formula, one from OQMD in space group Ima2 too but with its atoms arranged differently.", "At its size, the gap in r²SCAN is typically 20 to 40% too narrow, by our tests, and can be under half the real one."]}, "run_times": {"this_property": ["r²SCAN+SOC single point with band energies, 6 runs (10 atoms, 5×5×5 k-mesh): from 19 s (bands at 10 k-points) to 51 s (bands at 131 k-points) on 16 vCPUs, summing to 3.7 min.", "Gaussian-process model of a hybrid's correction to the bands, 3 runs: 2 to 3 s each on 4 vCPUs (AMD EPYC), summing to 8 s.", "HSE06+SOC single point with band energies, 2 runs (10 atoms, 3×3×3 k-mesh, light settings): 2.3 min (bands at 28 k-points) and 2.3 min (bands at 20 k-points) on 16 vCPUs (Intel Xeon).", "BoltzTraP2, band interpolation and Boltzmann transport (10 atoms, 10 bands, 577 irreducible k-points): 10 s on 4 vCPUs (AMD EPYC).", "BoltzTraP2, band interpolation and search for valleys (10 atoms, 10 bands, 577 irreducible k-points): 8 s on 4 vCPUs (AMD EPYC).", "Together these used 2.2 vCPU-hours."]}}